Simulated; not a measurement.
{"formula": "Li2CuBr3", "space_group": "Imm2", "property": "spin–orbit splittings at the band edges", "method": {"name": "r²SCAN with spin–orbit coupling", "program": "dft", "known_error": "In our tests on 11 semiconductors with no atom heavier than tellurium, r²SCAN's split-off energies were typically 5% under the measured ones (in Carrier and Wei, arXiv:cond-mat/0403409), while its gaps are usually too narrow, and its spin splittings have had only one test against measurement (Sakano et al., arXiv:1205.3005)."}, "notes": ["The bands, and so the gap, were made self-consistent with spin–orbit coupling, with no atom moved.", "Coordinates of k are in the reciprocal axes of the conventional cell.", "The remaining notes are on the crystal's structure and ground state.", "r²SCAN binds monovalent Cu in halides too weakly against divalent Cu and the metal, by 0.3 to 0.5 eV for each Cu atom in our tests against measurement. So it makes the real CuCl, CuBr and CuI unstable, and halides with less Cu too stable.", "r²SCAN puts Cu's and Ag's filled d levels too high, so such a compound's gap is typically 1 to 2 eV too narrow, and can close."], "structure": {"cell": {"a": 4.091, "b": 12.259, "c": 5.764}, "sites": [["Li", "4d", 0, 0.3347, 0], ["Cu", "2a", 0, 0, -0.0001], ["Br", "2b", 0, 0.5, 0.7375], ["Br", "4d", 0, 0.1641, 0.754]], "relaxed_in": "r²SCAN", "starting_structure": "a calculated one from the Alexandria database"}, "values": {"r²SCAN_gap_without_the_coupling_eV": 2.5, "r²SCAN_gap_with_the_coupling_eV": 2.49, "valence_top_at": "near k = (0.01, 0.01, 0.01)", "conduction_bottom_at": "Γ", "valence_spin_splitting_meV": 8, "valence_spin_splitting_coefficient_α_eV_Å": 0.2, "conduction_spin_splitting_meV": 0, "conduction_spin_splitting_coefficient_α_eV_Å": "under 0.05"}, "ground_state": {"method": "r²SCAN", "program": "dft", "energy_above_hull_meV_per_atom": 23, "magnetic_order": "none"}, "notes_on_the_results": {"notes": ["Without the coupling, the valence edge at Γ has three levels within 188 meV. With it, the second pair of levels there lies 172 meV lower than the first, and the third 192 meV lower. The closest fit to one threefold level has a split-off energy of 26 meV. That doesn't count as a value, since unrelated levels can fit so small an energy by chance.", "Without the coupling, the conduction edge isn't a threefold level that lies clear of the other bands, so it gets no split-off energy.", "Spins at the valence edge: the band's two branches lie 8.4 meV apart. The edge lies 0.023 Å⁻¹ from Γ, where time reversal makes them meet, and 1.9 meV higher than the band there. Near Γ they part by 2αk, with a linear coefficient α of 0.20 eV Å along [1 0 0] and next to nothing across it. The spins keep mostly to one axis, along [0 1 0]. Their component along it makes up 100% of their squared length, with each direction of k weighted by its splitting squared. Rashba's pattern makes up 53% of the spins' squared length, with the same weights.", "Spins at the conduction edge: the band's two branches lie within 1 meV of each other. Near Γ they have no splitting that is linear in k, or one with a coefficient under 0.05 eV Å. The fit gives about 0.016, which is too small to be resolved here."]}, "run_times": {"this_property": ["r²SCAN+SOC single point with band energies (6 atoms, 64 k-points, with a search for the band edges over many further k-points): 7 s on 16 vCPUs (AMD EPYC)."]}}